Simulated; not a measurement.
{"formula": "GeSi", "space_group": "P-6m2", "property": "orbital make-up of the electronic states", "method": {"name": "r²SCAN, with Löwdin's projections of the states", "program": "our DFT code", "known_error": "In our tests on 61 crystals, our DFT code and VASP agreed within 0.05 eV on a centre and 1 point on a share nine times in ten, but another choice of orbitals often changes a share by 10 to 60% of itself, and typically moves a centre by 0.1 eV, or by 0.3 for an early metal's d and 0.7 for a metal's p."}, "notes": ["Our DFT code projects the states on free atoms' orbitals, made orthogonal by Löwdin's method, and our own script averages over energy, so counts and shares are approximate.", "A shell's centre is the mean energy of the middle 80% of its filled states, over all its element's atoms, and its marks are the means around their 10% and 90% points. Its count includes its share of the bonds, so a formally empty shell has one too.", "Energies are from the valence-band top, and states are counted down to −17 eV. A shell may have gaps between its marks, so its centre is a mean and needn't be a level. Weight in a distant band can pull a mark far out, and the centre too.", "The shares of the highest filled and the lowest empty state are means over any states that are degenerate with them. Those within 0.3 eV can differ, since a flatter band nearby can outweigh that state.", "The rest of the states lies in shells that aren't named, such as most elements' outer s, or in no orbital, as between the atoms."], "caution": "The crystal's structure or ground state is in some doubt; see the notes after the results.", "structure": {"cell": {"a": 3.907, "c": 6.454}, "sites": [["Ge", "2g", 0, 0, 0.191], ["Si", "2h", "1/3", "2/3", 0.3166]], "relaxed_in": "r²SCAN", "starting_structure": "a calculated one from the Alexandria database"}, "values": {"filled_shells": {"Ge 4s": {"electrons_per_atom": 1.3, "centre_eV": -9.61, "lower_mark_eV": -12.1, "upper_mark_eV": -5.3}, "Ge 4p": {"electrons_per_atom": 2.8, "centre_eV": -3.92, "lower_mark_eV": -9.0, "upper_mark_eV": -1.6}, "Si 3p": {"electrons_per_atom": 2.7, "centre_eV": -4.06, "lower_mark_eV": -9.4, "upper_mark_eV": -1.7}}, "shares_within_0.3_eV_of_the_valence_band_top_percent": {"Ge 4p": 52, "Si 3p": 46, "the rest": 2}, "shares_within_0.3_eV_of_the_conduction_band_bottom_percent": {"Si 3p": 35, "Ge 4s": 26, "Ge 4p": 16, "the rest": 23}, "shares_of_the_highest_filled_state_percent": {"Ge 4p": 52, "Si 3p": 46, "the rest": 2}, "shares_of_the_lowest_empty_state_percent": {"Si 3p": 41, "Ge 4s": 34, "Ge 4p": 5, "the rest": 21}}, "ground_state": {"method": "r²SCAN", "program": "our DFT code", "energy_above_hull_meV_per_atom": 24, "magnetic_order": "none"}, "notes_on_the_results": {"notes": ["The remaining notes are on the crystal's structure and ground state.", "Another structure of this formula, one from the Materials Project in space group P2_1, lies 16 meV per atom below the crystal.", "At its size, the gap in r²SCAN is typically 20 to 40% too narrow, by our tests, and can be under half the real one."]}, "run_times": {"this_property": ["Our DFT code, r²SCAN single point with density of states (4 atoms, 405 k-points, 2,304-point k-mesh for the density of states): 10 s on 4 vCPUs (AMD EPYC)."]}}